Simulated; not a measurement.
{"formula": "Bi2Ge3O9", "space_group": "P6_3/m", "property": "effective masses", "method": {"name": "r²SCAN without spin–orbit coupling or phonons, as the bare bands' conductivity masses, averaged over each edge's carriers at 300 K", "program": "The DFT code and BoltzTraP2 26.3.1", "known_error": "Without spin–orbit coupling, masses in compounds of Tl, Pb, Bi, Po or At can be far off, and in our tests on two lead chalcogenides were about four times the measured ones or more."}, "notes": ["A carrier's mass is the harmonic mean over directions.", "The distance to the next band is the least at one k-point, among the states within 0.1 eV of the edge.", "Spin–orbit coupling on its heavy atoms can change the masses markedly.", "The remaining notes are on the crystal's structure and ground state.", "With spin–orbit coupling a gap in r²SCAN is usually too narrow, so it needn't be nearer the real one than the gap without."], "values": {"electron_mass_mₑ": 0.79, "electron_masses_by_direction_mₑ": {"in the ab plane": 1.2, "along c": 0.46}, "electron_density_of_states_mass_mₑ": 0.9, "effective_density_of_conduction_states_at_300_K_per_cm3": 2.2e+19, "conduction_bottom_at": "Γ", "distance_to_the_next_conduction_band_eV": 0.65, "hole_mass_mₑ": 1.7, "hole_masses_by_direction_mₑ": {"in the ab plane": 1.7, "along c": 1.7}, "hole_density_of_states_mass_mₑ": 1.7, "effective_density_of_valence_states_at_300_K_per_cm3": 5.3e+19, "valence_top_at": "Γ", "distance_to_the_next_valence_band_eV": 0.17}, "structure": {"cell": {"a": 7.002, "c": 9.903}, "sites": [["Bi", "4f", "1/3", "2/3", 0.0265], ["Ge", "6h", 0.2915, 0.0746, 0.25], ["O", "6h", 0.0663, 0.7999, 0.25], ["O", "12i", 0.0787, 0.6507, 0.603]], "relaxed_in": "r²SCAN", "starting_structure": "a measured one from the Crystallography Open Database"}, "ground_state": {"method": "r²SCAN", "program": "dft", "energy_above_hull_meV_per_atom": 21, "magnetic_order": "none"}, "notes_on_the_results": {"notes": ["The remaining notes are on the crystal's structure and ground state.", "Without spin–orbit coupling, a wide gap in r²SCAN of an oxide of Bi is typically within about 10% of the measured edge of absorption."]}, "run_times": {"this_property": ["r²SCAN single point with band energies, 5 runs (28 atoms, 48 k-points): from 9 s (bands at 24 k-points) to 64 s (bands at 320 k-points) on 16 vCPUs, summing to 3.0 min.", "BoltzTraP2, band interpolation and Boltzmann transport (28 atoms, 3 bands, 192 irreducible k-points): 4 s on 4 vCPUs (AMD EPYC).", "Together these used 49 vCPU-minutes."]}}